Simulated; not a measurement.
{"formula": "Mg(BF4)2", "space_group": "C2/m", "property": "refractive index and optical absorption", "method": {"name": "r²SCAN+rVV10 by independent particles, moved to HSE06's gap, without excitons, local fields, phonons or spin–orbit coupling", "program": "dft", "known_error": "In our tests on 54 crystals with direct gaps over 1.2 eV, it missed the refractive index measured below the gap by 3% on average, while Abbe numbers were about a quarter too high, and absorption near the edge was often only half the measured."}, "notes": ["Local fields would lower the index and the absorption most for light polarised perpendicular to its layers. In our tests on four layered semiconductors, that index less the one within the layers was 0.2 to 0.6 too high, so a large birefringence may be half the real one, and a small one many times too small or of the wrong sign.", "The onsets rest on HSE06's gap, which is too narrow in such halides, and leave out excitons, which lower a real edge and so take back part of that error. In our tests on five, that gap lay from 1.5 eV under the measured edge of absorption to 0.3 above it.", "The remaining notes are on the crystal's structure and ground state.", "The gap of a halide in r²SCAN+rVV10 is typically 25 to 35% too narrow, by our tests."], "values": {"refractive_index_at_long_wavelengths": 1.34, "electronic_permittivity": 1.8, "refractive_index_at_589_nm": 1.35, "birefringence_at_long_wavelengths": 0.005, "birefringence_at_589_nm": 0.005, "abbe_number": 170, "onset_of_direct_absorption_at_1_per_μm_eV": 11.03, "onset_above_band_gap_eV": 0.21, "onset_of_direct_absorption_at_10_per_μm_eV": 12.15, "direct_absorption_at_589_nm_per_μm": 0, "efficiency_of_an_ideal_solar_cell_0.5_μm_thick_by_direct_absorption_percent": 0.0}, "structure": {"cell": {"a": 8.75, "b": 5.093, "c": 5.433, "beta": 89.83}, "sites": [["Mg", "2a", 0, 0, 0], ["B", "4i", 0.3407, 0, 0.2979], ["F", "4i", 0.2017, 0, 0.1638], ["F", "4i", 0.3171, 0, 0.543], ["F", "8j", 0.0748, 0.2758, 0.7769]], "relaxed_in": "r²SCAN+rVV10", "starting_structure": "a calculated one, made by putting other elements into a structure from the Materials Project or the Crystallography Open Database and relaxing it with the learned potential PET-OMat"}, "ground_state": {"method": "r²SCAN+rVV10", "program": "dft", "energy_above_hull_meV_per_atom": 0, "magnetic_order": "none"}, "notes_on_the_results": {"notes": ["Every transition is moved up by 1.59 eV, which makes the least direct gap 10.94 eV, as in HSE06. The band gap in HSE06 is 10.82 eV, and without phonons nothing is absorbed between the two.", "The transition across r²SCAN+rVV10's least direct gap, at Γ, is weak: its Kane energy 2|p|²/m is 0.83 eV, as a mean over polarisations. That is summed over the 2 transitions within about 0.03 eV of the lowest. The first transition at that point whose mean Kane energy is 1 eV or more lies 1.02 eV higher.", "Some polarisation reaches 1 per μm at 10.95 eV, and at 11.90 eV all of them do, a spread of 0.95 eV."]}, "run_times": {"this_property": ["HSE06 single point with band energies (11 atoms, 48 k-points, bands at 3 k-points): 29 s on 16 vCPUs (AMD EPYC).", "r²SCAN+rVV10 single point with independent-particle optics, 2 runs (11 atoms, 144 k-points): 15 s (1 k-point for the optics, 26 empty bands) and 4.9 min (37 empty bands) on 4 vCPUs (Intel Xeon).", "Together these used 28 vCPU-minutes."]}}